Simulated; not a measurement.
{"formula": "La2CrO2Se2", "space_group": "P-1", "property": "magnetic ground state among collinear orders", "method": {"name": "r²SCAN", "program": "dft", "known_error": "On insulators without a U in our tests, it told rightly whether a magnet has a net moment or is an antiferromagnet in 124 of 135, missed measured ordered moments by 0.4 μB on average, and gave an order to 9 of 22 that really have none. Its competing phases and elements may have used one too. Put on one zero, their energies agreed within 0.13 meV per atom in nine of ten, but about one magnetic run in fifty ended in another state."}, "notes": ["The moments are spins alone, and a site's is that within a sphere whose radius is about 0.4 of its atom's shortest bond.", "r²SCAN puts the magnetic metals Cr, Fe and Co too low in energy beside many of their compounds, so this crystal's energy above the hull may be too high."], "caution": "Some of these results are doubtful; see the notes after them.", "structure": {"cell": {"a": 3.992, "b": 6.1, "c": 6.68, "alpha": 68.43, "beta": 74.63, "gamma": 71.09}, "sites": [["La", "2i", 0.2061, 0.3548, 0.2552], ["Cr", "1a", 0, 0, 0], ["O", "2i", 0.1905, 0.691, 0.9206], ["Se", "2i", 0.4042, 0.7988, 0.3146]], "relaxed_in": "r²SCAN", "starting_structure": "a calculated one from the Open Quantum Materials Database"}, "values": {"magnetic_order": "antiferromagnetic", "kind_of_order_is_decided_in_this_method": true, "net_moment_μB_per_formula_unit": 0.0, "site_moments_μB": {"Cr": [2.99, -2.99]}, "list_of_orders": [{"order": "spins opposed in none of the Cr–Cr pairs at 3.99 Å, none at 6.10 Å, all at 6.73 Å and all at 7.19 Å", "energy_meV_per_magnetic_atom": -3.3}, {"order": "spins opposed in none of the Cr–Cr pairs at 3.99 Å, all at 6.10 Å, none at 6.73 Å and all at 7.19 Å", "energy_meV_per_magnetic_atom": -2.8}, {"order": "the ground state's order (spins opposed in all of the Cr–Cr pairs at 3.99 Å, half at 6.10 Å, half at 6.73 Å and all at 7.19 Å)", "energy_meV_per_magnetic_atom": -1.2}, {"order": "parallel spins", "energy_meV_per_magnetic_atom": 0}]}, "ground_state": {"method": "r²SCAN", "program": "dft", "energy_above_hull_meV_per_atom": 7}, "notes_on_the_results": {"notes": ["By their coarse meshes of k-points, the list's energies can be several meV off.", "The crystal's relaxation began in space group C2/m with 7 atoms in the primitive cell, and didn't keep that symmetry.", "Spins are opposed in all of the Cr–Cr pairs at 3.99 Å. The spins form alternating (101) layers, 3.4 Å apart.", "This is the lowest state found from six collinear starts. The list's distances and energies, per Cr, are from rougher runs with fewer k-points, on the structure to which parallel spins first relaxed. With the two compared states relaxed and with the full k-points, this state lies 5.6 meV per Cr below parallel spins. The order that is lowest in the list ends 16.5 meV per Cr above this one. It seems to lack the change of structure that this one has. So that difference may be no coupling of the spins, and the pattern of the opposed spins is in doubt. The list leaves out further states, from +0.3 up.", "Parallel spins gain 14.2 meV per Cr by a distortion that changes the crystal's symmetry, to which an opposed order led, and the comparison allows for that.", "Without a U, the gap in r²SCAN of a compound with moments on an open d shell can be several times too narrow."]}}